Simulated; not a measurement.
{"property": "core-level binding energies and their shifts (XPS)", "surface": "amorphous HfO₂ with 6.7 F per nm²", "species": "N2O (nitrous oxide), adsorbed whole. Its O is bonded to 1 Hf of the surface.", "structure_from": "r²SCAN+rVV10 in our DFT code relaxed it, after a search with a learned potential. It's the lowest structure found in which the adsorbate stays whole, and its reactions, which may lead lower, weren't searched for. In that functional it lies at -0.60 eV from the clean slab and the free adsorbate.", "series": ["Core levels after adsorption of oxidants on amorphous HfO₂ with 6.7 F per nm², changing the oxidant"], "slab": "The slab was cut from a glass that the learned potential PET-MAD-S 1.6 quenched from the melt, and that r²SCAN+rVV10 relaxed to zero stress. Its lower part is held, and carries three split water molecules. That potential placed the water, and annealed the slab, and r²SCAN+rVV10 then chose among several forms. The top's F atoms took the places of the hydroxyls from four split water molecules. Here its cell has 56 O, 28 Hf, 8 F, 6 H and 2 N in all, on 1.19 nm², which makes 0.84 of the added species per nm². This is one patch of 1.2 nm² of one glass, whose sites differ from each other and from other patches'. The clean face is metastable, as a rearranged form of a slab of 97 atoms lies about 0.3 eV lower in r²SCAN+rVV10.", "definition": "A binding energy is the energy that takes one electron out of that atom's core shell, with the other electrons relaxed and the nuclei held, as in the main line of an X-ray photoelectron spectrum (XPS). It counts from the clean face's vacuum level, with the substrate's own lines held where they are on the clean face, as spectra are aligned in practice. A measured spectrum counts from the sample's Fermi level, and so lies several eV lower, so it's the distances between the lines here, the substrate's included, that compare with one. A shift is this line less the other, so that a positive one is a higher binding energy. Its initial-state part is the change in the depth of the shell's Kohn–Sham level without a hole, and its final-state part is the rest, which is negative where the hole is better screened. Satellites, multiplets and vibrations are left out.", "method": "Plane-wave PAW DFT in VASP 6.6.1, in r²SCAN, HSE06 and PBEsol, all on that one structure, with a cutoff of 450 eV, real-space projectors, Gaussian smearing of 0.05 eV, the Γ point, and the Coulomb kernel cut off across the vacuum. The PAW files are O, Hf_sv_GW, F, H and N_GW. Each energy is the difference of two self-consistent total energies, with and without the hole (ΔSCF). The hole is spherical and has no spin, and the rest of the core is frozen. The runs have no spin. The electron leaves the slab. Our own classical correction turns the thin slab, with a hole in every cell, into a thick solid with one hole. It treats the hole as a charge in a layered dielectric (after Komsa and Pasquarello, Phys. Rev. Lett. 110, 095505, 2013), whose permittivity is the slab's own answer to a field in r²SCAN. With a hole the bands' fillings are held, with few or no empty bands, so VASP's warnings of too few bands and of their order are expected. The energy is minimised until a step gains under 3 meV, or for at most 16 steps (twice, if those still gain over 30), in PBEsol from the ground state's orbitals, and then in each other functional from the last one's. That aims at the state which grows out of the ground state, though where the hole pulls an empty level down, electrons can drift into it. Charges are Bader's, from critic2, and count the hole's own. They're only a rough guide to a shift, since a hole makes its atom's basin swell, and the border between two atoms of one element moves easily. So a species' gain of Bader electrons overstates what the hole draws from the slab, most of all where its atom is bonded to the surface. A bond here is a distance within about 0.4 Å of the sum of two covalent radii.", "scale": "The calculation gives only differences, so each functional is made to match one measured line of each element, which no shift depends on: O 1s at 539.9 eV in H2O gas (as given by Ozaki et al., 2016); N 1s at 405.52 eV in NH3 gas (as given by Jana and Herbert, 2023); Hf 4f7/2 at 14.2 eV from the Fermi level in hafnium (as given by the X-Ray Data Booklet), with HSE06 made to match r²SCAN on HfCl4 gas instead. ", "known_errors": "Our lab check was on OH, water and small molecules on oxides, half of them on TiO₂. r²SCAN missed 14 measured shifts between two lines of one element in one sample by 0.30 eV on average, or 11% of their mean size (HSE06 by 0.31 eV and PBEsol by 0.29 eV), and by 1.1 at most, and had the right sign in 14 of the 14 of 0.2 eV or more. It missed 4 distances between lines of unlike elements by 0.34 eV on average, or 0.16% (HSE06 by 0.26 eV and PBEsol by 0.53 eV), and by 0.5 at most. That met our own marks. It had no case like this one, with such a species on this sort of substrate, so these values' errors may be larger. A transition metal's own line in a compound is less sure: r²SCAN missed 6 measured shifts of Ti, Cr, Fe and Co between gases by 0.45 eV on average, or 18% (HSE06 by 0.30 eV). The scale of Hf is set in a metallic crystal, and carries over to other materials less well. On such scales r²SCAN's binding energies of gases were off from measurements by -0.1 to +0.1 eV for Sn, -1.2 to -0.3 eV for Ti, -1.1 to -0.3 eV for Cr, +0.3 to +0.4 eV for Fe and +0.2 to +0.9 eV for Co (at most 0.3%), and no other element was tested. A distance between such a line and another element's has that error too, and shifts between like compounds should be surer. On the molecules by which we chose the PAW files, r²SCAN's shifts differed on average from those of all-electron PySCF, whose whole core relaxes, by 0.03 eV for O (2%; 8 molecules; 0.05 eV in the final-state part alone), 0.04 eV for N (1%; 8 molecules; 0.02 eV in the final-state part alone) and 0.04 eV for Hf (2%; 3 molecules; 0.25 eV in the final-state part alone). In tests on a few insulators and semiconductors, a line moved by 0.03 eV on average and 0.16 at most with the holes twice as far apart, at the same coverage (21 holes, in PBEsol); by 0.03 eV on average and 0.10 at most with a thicker slab (9 holes, in PBEsol); by 0.01 eV on average and 0.08 at most with a finer k-mesh (15 holes, in PBEsol); by 0.03 eV on average and 0.13 at most with a cutoff of 600 eV and exact projectors (9 holes, in r²SCAN). Between our thin slabs of one compound, the distance of the substrate's own lines from each other varies by up to about 0.4 eV (0.7 in SrTiO₃). No shift of a surface species from a free molecule was checked against measurements, and such a one also has the error of the face's vacuum level. The lines are for this coverage, and include the field of the species in the other cells. In three PBEsol tests outside metals, a quarter of the coverage moved a line by 0.14 to 0.37 eV, or 14 to 27% of the species' change to the vacuum level. A line also depends on its structure: bonds 0.02 Å shorter moved one molecule's Hf 4f by 0.22 eV.", "substrate": {"about": "Its own lines are of a hole on one atom near the clean slab's middle, which is only 7 Å under its outermost atoms, moved by their initial-state shifts to the mean of that element's atoms there.", "binding_energy_eV": {"Hf 4f7/2": {"r²SCAN": 21.88, "HSE06": 21.89, "PBEsol": 21.55}, "O 1s": {"r²SCAN": 535.63, "HSE06": 535.63, "PBEsol": 535.78}}, "standard_deviation_of_those_atoms'_levels_in_r²SCAN_eV": {"Hf": 0.26, "O": 0.31}, "electronic_permittivity_in_the_slab's_middle_in_r²SCAN": 4.3, "change_of_the_vacuum_level_from_the_clean_face's_in_r²SCAN_eV": -0.37}, "lines": [{"line": "O 1s", "atom": "O1", "which_is": "O in N2O, bonded to N, and to Hf of the surface", "atoms_like_it_with_itself": 1, "bond_lengths_ang": {"N": [1.19], "surface Hf": [2.43]}, "height_over_the_clean_face's_outermost_heavy_atom_ang": -0.2, "binding_energy_eV": {"r²SCAN": 541.74, "HSE06": 541.68, "PBEsol": 541.66}, "shifts": [{"from": "the substrate's own line", "eV": {"r²SCAN": 6.11, "HSE06": 6.06, "PBEsol": 5.88}, "initial-state_part_in_r²SCAN_eV": 4.04, "final-state_part_in_r²SCAN_eV": 2.07}, {"from": "free N2O's O bonded to N", "eV": {"r²SCAN": -0.06, "HSE06": 0.0, "PBEsol": -0.16}, "initial-state_part_in_r²SCAN_eV": 1.33, "final-state_part_in_r²SCAN_eV": -1.39}], "in_r²SCAN": {"bader_charge_without_and_with_the_hole_e": [-0.41, -0.25], "species'_gain_of_bader_electrons_with_the_hole": 0.12, "correction_for_the_hole's_images_already_included_eV": 2.96}}, {"line": "N 1s", "atom": "N2", "which_is": "N in N2O, bonded to N and O", "atoms_like_it_with_itself": 1, "bond_lengths_ang": {"N": [1.12], "O": [1.19]}, "height_over_the_clean_face's_outermost_heavy_atom_ang": 0.4, "rerun": "So r²SCAN and HSE06 were run again from r²SCAN's own ground state, which stops sooner, with less of that transfer, and those are the values here. Where a transfer is real, the first value may be the better one. PBEsol's correction for the images takes the new dipole too. At first r²SCAN gave 411.33 eV.", "doubt": "Its energy was slow to settle, probably as electrons drifted into a level that the hole pulls down. So every functional's value may include some or all of that transfer, and a measured line may be split, or lie higher. ", "binding_energy_eV": {"r²SCAN": 412.09, "HSE06": 412.36}, "shifts": [{"from": "free N2O's N bonded to N and O", "eV": {"r²SCAN": -0.5, "HSE06": -0.5, "PBEsol": -1.0}, "initial-state_part_in_r²SCAN_eV": 1.12, "final-state_part_in_r²SCAN_eV": -1.62}], "in_r²SCAN": {"bader_charge_without_and_with_the_hole_e": [-0.08, -0.33], "species'_gain_of_bader_electrons_with_the_hole": 0.33, "correction_for_the_hole's_images_already_included_eV": 2.83}}, {"line": "N 1s", "atom": "N3", "which_is": "N in N2O, bonded to N", "atoms_like_it_with_itself": 1, "bond_lengths_ang": {"N": [1.12]}, "height_over_the_clean_face's_outermost_heavy_atom_ang": 1.0, "doubt": "Its energy was slow to settle, probably as electrons drifted into a level that the hole pulls down. So every functional's value may include some or all of that transfer, and a measured line may be split, or lie higher. ", "binding_energy_eV": {"r²SCAN": 408.03, "HSE06": 408.52, "PBEsol": 408.01}, "shifts": [{"from": "free N2O's N bonded to N", "eV": {"r²SCAN": -0.49, "HSE06": -0.21, "PBEsol": -0.46}, "initial-state_part_in_r²SCAN_eV": 1.36, "final-state_part_in_r²SCAN_eV": -1.85}], "in_r²SCAN": {"bader_charge_without_and_with_the_hole_e": [0.53, -0.21], "species'_gain_of_bader_electrons_with_the_hole": 0.34, "correction_for_the_hole's_images_already_included_eV": 2.79}}, {"line": "Hf 4f7/2", "atom": "Hf4", "which_is": "surface Hf bonded to 3 O and 4 F, and to O of the species", "atoms_like_it_with_itself": 1, "bond_lengths_ang": {"O": [1.97, 2.01, 2.03], "F": [2.19, 2.21, 2.3, 2.56], "species O": [2.43]}, "height_over_the_clean_face's_outermost_heavy_atom_ang": -2.7, "binding_energy_eV": {"r²SCAN": 22.82, "HSE06": 22.86, "PBEsol": 22.44}, "shifts": [{"from": "the substrate's own line", "eV": {"r²SCAN": 0.94, "HSE06": 0.97, "PBEsol": 0.88}, "initial-state_part_in_r²SCAN_eV": 0.75, "final-state_part_in_r²SCAN_eV": 0.19}], "in_r²SCAN": {"bader_charge_without_and_with_the_hole_e": [2.7, 2.87], "correction_for_the_hole's_images_already_included_eV": 2.41}}], "agreement_of_the_functionals": {"shifts_whose_sign_they_agree_on": 4, "shifts_whose_sign_they_disagree_on": 0, "other_shifts_within_0.1_eV_of_zero_in_one_or_more": 1, "their_mean_span": "0.25 eV, or 16% of the shifts' mean size"}, "clean_face's_top_atoms'_binding_energies_in_r²SCAN_eV": ["Hf bonded to 5 O and F, 3.2 Å deep: 22.53", "O bonded to 3 Hf, 2.7 Å deep: 535.73", "Hf bonded to 6 O and F, 3.5 Å deep: 22.35", "Hf bonded to 5 F and O, 1.8 Å deep: 23.44", "Hf bonded to 3 O and 4 F, 2.7 Å deep: 22.87", "Hf bonded to 4 O and 2 F, 3.4 Å deep: 22.77"], "structure": {"about": "In Å, with z along the outward normal. The atoms with lines are numbered, and the rest of the species and the slab's nearest atoms follow.", "cell_ang": [[11.045, 0.0, 0.0], [-0.301, 10.819, 0.0], [0.0, 0.0, 24.0]], "atoms": ["O1 0.00 0.00 0.00", "N2 -1.00 -0.06 0.66", "N3 -1.91 -0.13 1.30", "Hf4 -0.17 0.15 -2.42", "O -1.04 1.26 -3.80", "O 1.59 0.43 -3.34", "O -0.38 -1.35 -3.79", "F 0.42 2.12 -1.68", "F -1.52 -1.46 -1.72", "F -1.97 1.22 -1.48", "F 1.70 -1.41 -1.64", "O -3.30 -0.28 -3.32", "Hf -2.91 1.83 -3.24", "Hf -2.30 -2.17 -3.60", "Hf 2.98 -1.26 -3.18", "Hf 0.32 -1.15 -5.70"]}, "run_times": ["the ground state of a slab in VASP, in PBEsol and then r²SCAN and then HSE06, with its answer to a field (100 atoms): 2,479 s on 16 vCPUs (AMD EPYC).", "a core hole of a slab in VASP, in PBEsol and then r²SCAN and then HSE06, 4 runs (100 atoms): 1,196 to 1,520 s each on 16 vCPUs (AMD EPYC, Intel Xeon).", "a core hole of a slab in VASP, in r²SCAN and then HSE06 (100 atoms): 1,252 s on 16 vCPUs (AMD EPYC)."]}